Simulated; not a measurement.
{"property": "charge levels of a point defect", "host": "monoclinic HfO₂", "formula": "HfO2", "space_group": "P2_1/c", "defect": "Zr on a site of Hf", "symbol": "Zr_Hf", "method": "The defects' values and the gaps are calculated by DFT, and not measured. The main ones are the hybrid HSE06's, with PBE0's and r²SCAN's beside them where those were obtained. The program is the DFT code, a plane-wave PAW code, at 420 eV, with one mean-value k-point in each supercell. In every functional the cell is held at r²SCAN's lattice, and the host's sites and the distances between them are r²SCAN's. At each charge r²SCAN relaxed many starts in the small cell (sites, bonds made or broken, spins and random moves), and the best of those in the main cell. HSE06 then relaxed the best few at the charges that might be stable, with further starts where a carrier might settle on one atom. PBE0, whose gap is wider, relaxed HSE06's lowest states again. Charged cells have Kumagai and Oba's correction (Phys. Rev. B 89, 195205), by our own code, with the static permittivity. Band edges are the perfect crystal's in the same functional, a hybrid's from a coarse mesh plus r²SCAN's change to a fine one, and they aren't shifted to the measured gap. As a check of the size, r²SCAN's lowest structures were relaxed again in the large cell. There is no spin–orbit coupling, dispersion term or vibrational energy. Each run's spin is collinear and fixed. Open shells with no net spin were tried only on dangling bonds in a covalent crystal, or where some moments had turned over by themselves. Holes on separate anions were mostly tried only with parallel spins, so their net spin is undecided.", "known_error": "Against 60 measured levels of pairs, most of them in Si and none a deep one in an oxide, this method's HSE06 missed by 0.09 eV on average and by at most 0.42, so close levels or spins may be in the wrong order, and 14 of the 60 came out metastable or at or beyond a band's edge. Against 18 measured binding energies HSE06 missed by 0.21 eV on average and by at most 0.74, nearly always binding too strongly. Other functionals' values weren't checked against measurements. Levels in wide-gap oxides and nitrides are probably less sure, since they move with the share of exact exchange. The large cell moved about 95% of r²SCAN's levels and bindings by 0.09 eV or less, though it tends to move a layered host's further. Searching 61 defects again, with three times the random moves, found a lower state in HSE06 for 5 of them, by 0.2 to 0.5 eV, and at 7 of 183 stable charges.", "definitions": "Each charge has the lowest sites, shape and spin that were found for it, so a level may join states on unlike sites. Levels are thermodynamic. Stable charges, structures and unlabelled values are HSE06's. A level at or just beyond an edge is of a localised state, and may lie inside the real gap, above all where HSE06's is too narrow. Another functional's values are for the same charges, from its own valence band, and may lie outside its own gap. They're left out where no such state was obtained in it, or its lowest isn't counted. A state isn't counted if a carrier has over 30% of its weight spread on the far half of the atoms, so shallow, hydrogen-like levels are missing, and such a donor or acceptor shows as charged across the gap. Nor is one in which the host breaks down at an extreme charge, by joining its anions with more holes than the parts bring or by further atoms leaving their sites, though most that have a milder charge's shape do count, as do most pairs with v_O at +2. Such states weren't searched in full. A state's energy is its cell's less the perfect cell's, with its electrons exchanged at the valence band's top and no reservoir for its atoms. Its nearest atoms are in Å from its middle. An atom's moment is the spin in its share of the cell, which can be a neighbour's dangling bond's. A small v is a vacancy.", "band_gap_eV": {"HSE06": 5.69, "PBE0": 6.45, "r2SCAN": 4.59}, "stable_charges_in_HSE06": [0, -1], "charge_transition_levels": [{"transition": "(0/-1)", "above_valence_band_eV": {"HSE06": 5.58, "PBE0": 5.99, "r2SCAN": 4.71}, "below_conduction_band_in_HSE06_eV": 0.11}], "states": [{"method": "HSE06", "charge": 0, "stable_for_fermi_levels_eV": [0.0, 5.58], "net_spin_μB": 0, "structure": "One Zr lies on a 7-fold site of Hf, with 7 O at 2.04 to 2.26 Å.", "energy_eV": {"HSE06": 11535.676}, "of_which_Kumagai_Oba_correction_eV": 0, "nearest_atoms": ["Zr 0.00 0.00 0.00", "O 1.17 -1.51 -0.72", "O 1.72 1.09 0.29", "O 0.74 -0.66 1.90", "O -0.66 1.48 -1.41", "O -1.57 -1.12 0.98", "O -1.14 -1.04 -1.64", "O -1.10 1.56 1.21"]}, {"method": "HSE06", "charge": -1, "stable_for_fermi_levels_eV": [5.58, 5.69], "net_spin_μB": 1, "structure": "One Zr lies on a 7-fold site of Hf, with 7 O at 2.10 to 2.30 Å. Its largest moments, in μB, are 0.43 on Zr.", "energy_eV": {"HSE06": 11541.256}, "of_which_Kumagai_Oba_correction_eV": 0.156, "nearest_atoms": ["Zr 0.00 0.00 0.00", "O 1.29 -1.44 -0.82", "O 0.77 -0.58 1.89", "O 1.80 1.13 0.25", "O -0.63 1.55 -1.47", "O -1.68 -1.06 1.04", "O -1.11 -1.00 -1.70", "O -1.07 1.65 1.18"]}, {"method": "HSE06", "charge": -2, "stable_for_fermi_levels_eV": null, "net_spin_μB": 0, "structure": "One Zr lies on a 7-fold site of Hf, with 7 O at 2.09 to 2.33 Å.", "energy_eV": {"HSE06": 11547.105}, "of_which_Kumagai_Oba_correction_eV": 0.483}, {"method": "HSE06", "charge": -4, "stable_for_fermi_levels_eV": null, "net_spin_μB": 0, "structure": "One Zr lies 0.39 Å from a 7-fold site of Hf, with 7 O at 2.11 to 2.53 Å.", "energy_eV": {"HSE06": 11559.564}, "of_which_Kumagai_Oba_correction_eV": 1.657}], "search": {"charges_tried": [-4, -3, -2, -1, 0, 1], "r2SCAN_relaxations_in_the_small_cell": 322, "r2SCAN_relaxations_in_the_main_cell": 19, "HSE06_relaxations": 12}, "host_crystal": {"lattice": "relaxed in r²SCAN", "primitive_cell_Å": ["5.1140 0.0000 -0.0063", "0.0000 5.1815 0.0000", "-0.8642 0.0000 5.2243"], "atoms_Å": ["Hf 0.8923 0.2168 1.5230", "Hf 3.3574 4.9648 3.6950", "Hf 3.7896 2.8075 1.0828", "Hf 0.4602 2.3740 4.1351", "O -0.1845 3.8465 2.7241", "O 4.4343 1.3350 2.4938", "O 4.0022 1.2557 5.1060", "O 0.2476 3.9258 0.1120", "O 1.6318 0.8613 3.4243", "O 2.6180 4.3202 1.7937", "O 2.1859 3.4521 4.4058", "O 2.0639 1.7294 0.8121"], "static_permittivity_in_r2SCAN_xx_yy_zz": [19.8, 18.3, 15.0], "supercells": {"small": {"atoms": 96, "nearest_image_Å": 10.6}, "main": {"atoms": 144, "nearest_image_Å": 12.4, "matrix": [[-1, 2, -1], [1, 2, 1], [2, -1, -1]], "k_point": [0.23, -0.23, -0.208]}, "large": {"atoms": 288, "nearest_image_Å": 15.9}}}, "notes_on_the_results": {"notes_with_values_in_HSE06_unless_they_name_another_method": ["In HSE06 the host traps a hole by itself, 0.10 eV from the band's edge, so a further one that a defect holds no more than 0.05 eV deeper isn't counted."]}, "run_times": ["search of many r²SCAN relaxations, four at a time, in the small cell, 6 runs (96 atoms): 1,734 to 3,338 s each on 16 vCPUs (AMD EPYC).", "r²SCAN relaxation, in the main cell, 20 runs: 79 to 733 s each on 8 vCPUs (AMD EPYC).", "HSE06 band edges, in the primitive cell (12 atoms): 17 s on 32 vCPUs (AMD EPYC).", "r²SCAN band edges, in the primitive cell, 2 runs (12 atoms): 8 to 42 s each on 32 vCPUs (AMD EPYC).", "HSE06 relaxation, in the main cell, 13 runs: 7 to 29 s each on one H100.", "r²SCAN relaxation, in the large cell: 94 s on 32 vCPUs (AMD EPYC).", "r²SCAN relaxation, in the large cell, 3 runs: 5 to 23 s each on one H100.", "PBE0 relaxation, in the main cell, 5 runs: 6 to 22 s each on one H100.", "PBE0 band edges, in the primitive cell (12 atoms): 15 s on 32 vCPUs (AMD EPYC)."]}